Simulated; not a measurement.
{"formula": "AgAlTeSe", "space_group": "Cc", "property": "surface energy and band edges", "of": {"face": "(0 1 0)", "termination": "AlSe, with AgTe at 0.22 Å beneath it as cut"}, "method": {"name": "r²SCAN+rVV10 on a slab, with HSE06 for the band edges that are marked so", "program": "dft", "known_error": "In our tests on ten faces, ionisation energies were on average 0.4 eV off in HSE06 and 0.8 in r²SCAN, and up to 1.1 and 1.7 too low (MgO), and seven faces' affinities 0.3 and 0.4 eV off on average, and up to 0.9 and 1.2; the surface energy is untested."}, "notes": ["The cut breaks 4.0 Ag–Te (2.78 Å) and 4.0 Al–Se (2.41 Å) bonds per nm², for the two new faces together.", "The slab is bare and stoichiometric. A learned potential (PET-OMat) chose its cut and starting positions, from which r²SCAN+rVV10 relaxed it, with its middle held. A reconstruction may have been missed.", "The values leave out spin–orbit coupling.", "The remaining notes are on the crystal's structure and ground state.", "r²SCAN+rVV10 puts Cu's and Ag's filled d levels too high, so such a compound's gap is typically 0.6 to 1.1 eV too narrow, and can close."], "structure": {"cell": {"a": 8.705, "b": 8.71, "c": 7.09, "beta": 126.13}, "sites": [["Ag", "4a", 0, 0.1357, 0], ["Al", "4a", 0.023, 0.3859, 0.4986], ["Te", "4a", 0.1528, 0.1362, 0.7495], ["Se", "4a", 0.1247, 0.3927, 0.2487]], "relaxed_in": "r²SCAN+rVV10", "starting_structure": "a calculated one from the Open Quantum Materials Database", "slab": {"atoms": 40, "thickness_A": 21.8, "surface_cell": {"a": 7.09, "b": 7.3, "gamma": 105.6}}}, "values": {"surface_energy_J_per_m2": 0.49, "ionisation_energy_eV": 5.65, "electron_affinity_eV": 3.98, "ionisation_energy_hse06_eV": 5.97, "electron_affinity_hse06_eV": 3.82, "gap_at_face_eV": 1.67, "tensile_surface_stress_averaged_over_directions_N_per_m": 0.7, "outer_atoms_move_out_from_slab_middle_A": {"Al": -0.66, "Se": 0.37}}, "ground_state": {"method": "r²SCAN+rVV10", "program": "dft", "energy_above_hull_meV_per_atom": 25, "magnetic_order": "none"}, "notes_on_the_results": {"notes": ["Another cut of this face gives 0.46 J/m²."]}, "run_times": {"this_property": ["The learned potential PET-OMat, first guess at the structure, which DFT may not use (8 atoms): 10 s on 4 vCPUs (AMD EPYC).", "The learned potential PET-OMat, screening and relaxations of candidate slabs, 3 runs (at most 128 atoms): from 54 s (1 face) to 3.2 min (14 faces) on 16 vCPUs (Intel Xeon), summing to 5.0 min.", "r²SCAN+rVV10 relaxation in a fixed cell, 12 runs (9 k-points, cell with vacuum): from 21 s (24 atoms, 6 steps) to 44 s (32 atoms, 5 steps) on 16 vCPUs (AMD EPYC), summing to 6.5 min.", "r²SCAN+rVV10 single point, 11 runs: from 12 s (8 atoms, 54 k-points) to 45 s (24 atoms, 9 k-points, cell with vacuum) on 4 vCPUs (AMD EPYC), summing to 4.6 min.", "r²SCAN+rVV10 single point, 14 runs (cell with vacuum): from 16 s (24 atoms, 12 k-points) to 30 s (32 atoms, 12 k-points) on 16 vCPUs (AMD EPYC), summing to 5.0 min.", "r²SCAN+rVV10 single point with band energies, 6 runs (bands at 20 k-points, cell with vacuum): from 44 s (32 atoms, 12 k-points) to 64 s (40 atoms, 9 k-points) on 16 vCPUs (AMD EPYC), summing to 5.3 min.", "r²SCAN+rVV10 single point with band energies, 2 runs (8 atoms, bands at 1 k-point): 7 s (32 k-points) and 9 s (48 k-points) on 4 vCPUs (AMD EPYC).", "HSE06 single point with band energies (8 atoms, 48 k-points, bands at 3 k-points): 20 s on 16 vCPUs (AMD EPYC).", "HSE06 single point, 6 runs (24 atoms, 4 k-points, cell with vacuum): 28 to 34 s each on 16 vCPUs (AMD EPYC), summing to 3.1 min.", "Together these used 7.1 vCPU-hours.", "These runs were for 6 cuts of its faces together."]}}